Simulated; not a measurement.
{"formula": "TaNb2Fe", "space_group": "I4/mmm", "property": "magnetic ground state among collinear orders", "method": {"name": "r²SCAN", "program": "dft", "known_error": "On metals of V to Ni other than oxides and halides in our tests, it told rightly whether a magnet has a net moment or is an antiferromagnet in 82 of 96, made strong magnets' net moments 14% too large on average, and gave moments to 13 of 22 that have no magnetic order. Its competing phases and elements may have used any of our builds. Put on one zero, their energies agreed within 0.13 meV per atom in nine of ten, but about one magnetic run in fifty ended in another state."}, "notes": ["The moments are spins alone, and a site's is that within a sphere whose radius is about 0.4 of its atom's shortest bond.", "A label such as Nb2 counts that element's sites, in the structure's order.", "The values with spin–orbit coupling rest on a further run, with no atom moved and the spins started along c. All the others leave it out.", "r²SCAN puts the magnetic metals Cr, Fe and Co too low in energy beside many of their compounds, so one that has been made can seem unstable, most of all where that element is among its competing phases.", "Plain r²SCAN's moments in the antiferromagnetic metals that we tested were about right where the measured ones are large, but 1 to 2 μB too high where those are about 2 μB or less. Plain r²SCAN also gives moments, small or large, to many metals that have no magnetic order."], "caution": "Some of these results are doubtful; see the notes after them.", "values": {"magnetic_order": "antiferromagnetic", "kind_of_order_is_decided_in_this_method": true, "net_moment_μB_per_formula_unit": 0.0, "site_moments_μB": {"Ta": [0.31, -0.31], "Nb2": [0.3, -0.3], "Fe": [1.97, -1.97]}, "with_spin_orbit": {"sizes_of_spin_moments_μB": {"Ta": 0.31, "Nb": {"from": 0.0, "to": 0.3}, "Fe": 1.97}}, "without_it_on_the_same_k_points": {"sizes_of_spin_moments_μB": {"Ta": 0.31, "Nb": {"from": 0.0, "to": 0.3}, "Fe": 1.97}}, "list_of_orders": [{"order": "the ground state's order (spins opposed in none of the Fe–Fe pairs at 3.20 Å, all at 6.37 Å and none at 6.41 Å)", "energy_meV_per_magnetic_atom": -11.4}, {"order": "spins opposed in none of the Fe–Fe pairs at 3.20 Å, half at 6.37 Å and none at 6.41 Å", "energy_meV_per_magnetic_atom": -3.8}, {"order": "parallel spins", "energy_meV_per_magnetic_atom": 0}, {"order": "spins opposed in half of the Fe–Fe pairs at 3.20 Å, none at 6.37 Å and none at 6.41 Å", "energy_meV_per_magnetic_atom": 75}, {"order": "spins opposed in all of the Fe–Fe pairs at 3.20 Å, none at 6.37 Å and none at 6.41 Å", "energy_meV_per_magnetic_atom": 140}]}, "structure": {"cell": {"a": 4.529, "c": 12.754}, "sites": [["Ta", "4e", 0, 0, 0.1319], ["Nb", "4c", 0, 0.5, 0], ["Nb", "4e", 0, 0, 0.3683], ["Fe", "4d", 0, 0.5, 0.25]], "relaxed_in": "r²SCAN", "starting_structure": "a calculated one from the Alexandria database"}, "ground_state": {"method": "r²SCAN", "program": "dft", "energy_above_hull_meV_per_atom": 77}, "notes_on_the_results": {"notes": ["By their coarse meshes of k-points, the list's energies can be several meV off.", "Spins are parallel out to 4.53 Å, and opposed in all of the Fe–Fe pairs at 6.38 Å and in none at 6.41 Å. The spins form alternating (001) layers, 6.4 Å apart.", "This is the lowest state found from 15 collinear starts. The list's distances and energies, per Fe, are from rougher runs with fewer k-points, on the structure relaxed from parallel spins. With the two compared states relaxed and with the full k-points, this state lies 12.3 meV per Fe below parallel spins. The list leaves out further states, from +86 up."]}}